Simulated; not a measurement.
{"formula": "Ti3RhC", "space_group": "Imma", "property": "electric field gradients and quadrupole couplings", "method": {"name": "r²SCAN", "program": "dft", "known_error": "In our tests on 74 crystals, 83 quadrupole couplings of various elements lay typically 10% from the measured ones, and within 25% four times in five, though small ones can be far off."}, "notes": ["The gradients are for atoms at rest. Vzz is the tensor's principal value of largest size. A coupling is the size of eQVzz/h, for the isotope's tabulated quadrupole moment Q (Stone, IAEA, INDC(NDS)-0833, 2021). A site's number counts its element's sites in the structure's order."], "caution": "Some of these results are doubtful; see the notes after them.", "structure": {"cell": {"a": 5.863, "b": 8.181, "c": 5.85}, "sites": [["Ti", "4e", 0, 0.25, 0.0909], ["Ti", "8g", 0.25, 0.5493, 0.25], ["Rh", "4e", 0, 0.25, 0.5077], ["C", "4a", 0, 0, 0]], "relaxed_in": "r²SCAN", "starting_structure": "a calculated one from the Open Quantum Materials Database"}, "values": {"sites": {"Ti1": {"Vzz_1e21_V_per_m2": -8.17, "asymmetry": 0.01, "Vzz_axis": "along b", "isotope": "49Ti", "quadrupole_coupling_size_MHz": 48.8, "highest_NQR_line_MHz": 10.5}, "Ti2": {"Vzz_1e21_V_per_m2": -8.93, "asymmetry": 0.1, "Vzz_axis": "towards a neighbouring C", "isotope": "49Ti", "quadrupole_coupling_size_MHz": 53.3, "highest_NQR_line_MHz": 11.4}, "Rh": {"Vzz_1e21_V_per_m2": -4.37, "asymmetry": 0.76}, "C": {"Vzz_1e21_V_per_m2": -0.22, "asymmetry": 0.61}}}, "ground_state": {"method": "r²SCAN", "program": "dft", "energy_above_hull_meV_per_atom": 68, "magnetic_order": "none"}, "notes_on_the_results": {"notes": ["At Rh and C, a coarser mesh of k-points may change the gradient by up to a quarter, or by 0.04 × 10²¹ V/m² where it is small."]}, "run_times": {"this_property": ["r²SCAN single point with electric field gradients, 2 runs (10 atoms): 14 s (14×14×14 k-mesh) and 15 s (11×11×11 k-mesh) on 16 vCPUs."]}}